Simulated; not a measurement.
{"formula": "BaAu2GaGe", "space_group": "P4/nmm", "property": "plasma frequency and Fermi velocity", "method": {"name": "r²SCAN", "program": "The DFT code and BoltzTraP2 26.3.1", "known_error": "In our tests on 28 metals, its plasma frequencies missed the measured ones by 13% in the median and were mostly too high, most of all in the magnets Fe and FeSn, at 1.7 and 2.6 times the measured."}, "notes": ["BoltzTraP2 interpolated the bands from 594 irreducible k-points. The sums over the Fermi surface are at 300 K, without spin–orbit coupling. The plasma frequency is Drude's, unscreened. All electrons are taken to have one mean free path λ, which isn't calculated. Correlations that make electrons heavier are left out."], "values": {"plasma_frequency_eV": 4.27, "rms_fermi_velocity_1e5_m_per_s": 5.77, "resistivity_times_mean_free_path_1e-16_ohm_m2": 17.9, "lowest_plasma_frequency_eV": 2.52, "highest_plasma_frequency_eV": 4.92, "resistivity_times_mean_free_path_along_best_axis_1e-16_ohm_m2": 13.4, "resistivity_times_mean_free_path_along_worst_axis_1e-16_ohm_m2": 53.9}, "structure": {"origin_choice": 2, "cell": {"a": 4.738, "c": 10.193}, "sites": [["Ba", "2c", 0.25, 0.25, 0.2554], ["Au", "2a", 0.75, 0.25, 0], ["Au", "2c", 0.25, 0.25, 0.6248], ["Ga", "2c", 0.25, 0.25, 0.8853], ["Ge", "2b", 0.75, 0.25, 0.5]], "relaxed_in": "r²SCAN", "starting_structure": "a calculated one from the Open Quantum Materials Database"}, "ground_state": {"method": "r²SCAN", "program": "dft", "energy_above_hull_meV_per_atom": 16, "magnetic_order": "none"}, "notes_on_the_results": {"notes": ["The plasma frequency is 4.92 eV in the ab plane and 2.52 along c, with a root mean square of 4.27. On their own k-mesh, these sums have 0.48 states per eV and atom at the Fermi level.", "The resistivity times λ is 13.4 × 10⁻¹⁶ Ω m² in the ab plane and 53.9 along c, with a harmonic mean of 17.9."]}, "run_times": {"this_property": ["r²SCAN single point with band energies (10 atoms, 196 k-points, bands at 40 k-points): 20 s on 4 vCPUs (AMD EPYC).", "r²SCAN single point with band energies, 6 runs (10 atoms, 196 k-points): from 9 s (bands at 228 k-points) to 28 s (bands at 320 k-points) on 16 vCPUs (AMD EPYC), summing to 1.9 min.", "BoltzTraP2, band interpolation and Boltzmann transport, 4 runs (10 atoms): from 6 s (5 bands, 40 irreducible k-points) to 10 s (6 bands, 594 irreducible k-points) on 4 vCPUs (AMD EPYC), summing to 29 s.", "Together these used 34 vCPU-minutes."]}}